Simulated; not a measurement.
{"series": "dissociative adsorption, as the cover of the other sites changes (reaction: SiH₃Cl(g) → SiH₂Cl* + H*; crystal: Si; face: (001)-2×1 with rebonded SB steps; at two neighbouring rebonded atoms at a step's foot (bare Si and bare Si))", "what_changes": "the cover of the other sites", "about": "These values are gathered from the members' own records, and the series may have further members that aren't given here. A pair of members is compared in the methods that have both. The methods disagree on it if two put it in opposite orders, each by more than any stated margin, and it's otherwise too close to tell if one is within that margin. Signs are counted likewise. A percentage is null where the mean size is within the margin. Agreement between methods doesn't show that they're right.", "quantities": [{"quantity": "the barrier from the lowest earlier minimum on the surface to the saddle, in eV", "methods_and_checks": ["Plane-wave PAW DFT on slabs in the DFT code, with no zero-point terms. A learned potential proposed the structures, r²SCAN+rVV10 converged them, and any other method is a single point on those. This sort of step missed our check against measurements. Against 3 measured activation energies of hydrides' and HCl's sticking on Si(001) and Ge(001), with zero-point terms added and the lowest of our mechanisms for each, r²SCAN+rVV10 was off by 0.33 eV on average (98% of their mean size), and too low in each. On the same structures the error was 0.26 eV (77%) in HSE06-D3(BJ), 0.21 eV (62%) in rev-vdW-DF2, 0.19 eV (57%) in RPBE. An apparent activation energy of sticking is only a rough measure of the saddle's energy from the gas. RPBE has no dispersion term, so can put a state that dispersion binds, as it does a large adsorbed molecule, far too high. The methods' agreement is therefore also counted without it."], "members": [{"member": "H", "note": "Its own record lists a doubt.", "r²SCAN+rVV10": 0.05, "HSE06-D3(BJ)": 0.02, "rev-vdW-DF2": -0.08, "RPBE": -0.06}, {"member": "none", "note": "Its own record lists a doubt.", "r²SCAN+rVV10": 0.13, "HSE06-D3(BJ)": 0.11, "rev-vdW-DF2": 0.15, "RPBE": 0.13}], "agreement": {"margin": 0.03, "all methods but RPBE": {"on_each_member's_sign": {"agree": 1, "disagree": 1}, "on_each_pair's_order": {"agree": 1, "disagree": 0}}, "all methods": {"on_each_member's_sign": {"agree": 1, "disagree": 1}, "on_each_pair's_order": {"agree": 1, "disagree": 0}}, "HSE06-D3(BJ) against r²SCAN+rVV10": {"on_each_member's_sign": {"agree": 1, "disagree": 0, "too_close_to_tell": 1}, "on_each_pair's_order": {"agree": 1, "disagree": 0}, "mean_difference": -0.025, "mean_absolute_difference_as_percent_of_the_mean_size": 27.8, "mean_absolute_difference_in_changes_between_members_as_percent_of_their_mean_size": 12.5}, "rev-vdW-DF2 against r²SCAN+rVV10": {"on_each_member's_sign": {"agree": 1, "disagree": 1}, "on_each_pair's_order": {"agree": 1, "disagree": 0}, "mean_difference": -0.055, "mean_absolute_difference_as_percent_of_the_mean_size": 83.3, "mean_absolute_difference_in_changes_between_members_as_percent_of_their_mean_size": 187.5}, "RPBE against r²SCAN+rVV10": {"on_each_member's_sign": {"agree": 1, "disagree": 1}, "on_each_pair's_order": {"agree": 1, "disagree": 0}, "mean_difference": -0.055, "mean_absolute_difference_as_percent_of_the_mean_size": 61.1, "mean_absolute_difference_in_changes_between_members_as_percent_of_their_mean_size": 137.5}}}, {"quantity": "the largest rise on the whole way from the reactants to the products, any desorption included, in eV", "methods_and_checks": ["Plane-wave PAW DFT on slabs in the DFT code, with no zero-point terms. A learned potential proposed the structures, r²SCAN+rVV10 converged them, and any other method is a single point on those. This sort of step missed our check against measurements. Against 3 measured activation energies of hydrides' and HCl's sticking on Si(001) and Ge(001), with zero-point terms added and the lowest of our mechanisms for each, r²SCAN+rVV10 was off by 0.33 eV on average (98% of their mean size), and too low in each. On the same structures the error was 0.26 eV (77%) in HSE06-D3(BJ), 0.21 eV (62%) in rev-vdW-DF2, 0.19 eV (57%) in RPBE. An apparent activation energy of sticking is only a rough measure of the saddle's energy from the gas. RPBE has no dispersion term, so can put a state that dispersion binds, as it does a large adsorbed molecule, far too high. The methods' agreement is therefore also counted without it."], "members": [{"member": "H", "note": "Its own record lists a doubt.", "r²SCAN+rVV10": 0.05, "HSE06-D3(BJ)": 0.02, "rev-vdW-DF2": 0.0, "RPBE": 0.1}, {"member": "none", "note": "Its own record lists a doubt.", "r²SCAN+rVV10": 0.13, "HSE06-D3(BJ)": 0.11, "rev-vdW-DF2": 0.15, "RPBE": 0.22}], "agreement": {"margin": 0.03, "all methods but RPBE": {"on_each_member's_sign": {"agree": 1, "disagree": 0, "too_close_to_tell": 1}, "on_each_pair's_order": {"agree": 1, "disagree": 0}}, "all methods": {"on_each_member's_sign": {"agree": 1, "disagree": 0, "too_close_to_tell": 1}, "on_each_pair's_order": {"agree": 1, "disagree": 0}}, "HSE06-D3(BJ) against r²SCAN+rVV10": {"on_each_member's_sign": {"agree": 1, "disagree": 0, "too_close_to_tell": 1}, "on_each_pair's_order": {"agree": 1, "disagree": 0}, "mean_difference": -0.025, "mean_absolute_difference_as_percent_of_the_mean_size": 27.8, "mean_absolute_difference_in_changes_between_members_as_percent_of_their_mean_size": 12.5}, "rev-vdW-DF2 against r²SCAN+rVV10": {"on_each_member's_sign": {"agree": 1, "disagree": 0, "too_close_to_tell": 1}, "on_each_pair's_order": {"agree": 1, "disagree": 0}, "mean_difference": -0.015, "mean_absolute_difference_as_percent_of_the_mean_size": 38.9, "mean_absolute_difference_in_changes_between_members_as_percent_of_their_mean_size": 87.5}, "RPBE against r²SCAN+rVV10": {"on_each_member's_sign": {"agree": 2, "disagree": 0}, "on_each_pair's_order": {"agree": 1, "disagree": 0}, "mean_difference": 0.07, "mean_absolute_difference_as_percent_of_the_mean_size": 77.8, "mean_absolute_difference_in_changes_between_members_as_percent_of_their_mean_size": 50.0}}}, {"quantity": "the saddle's energy from the gas, in eV", "methods_and_checks": ["Plane-wave PAW DFT on slabs in the DFT code, with no zero-point terms. A learned potential proposed the structures, r²SCAN+rVV10 converged them, and any other method is a single point on those. This sort of step missed our check against measurements. Against 3 measured activation energies of hydrides' and HCl's sticking on Si(001) and Ge(001), with zero-point terms added and the lowest of our mechanisms for each, r²SCAN+rVV10 was off by 0.33 eV on average (98% of their mean size), and too low in each. On the same structures the error was 0.26 eV (77%) in HSE06-D3(BJ), 0.21 eV (62%) in rev-vdW-DF2, 0.19 eV (57%) in RPBE. An apparent activation energy of sticking is only a rough measure of the saddle's energy from the gas. RPBE has no dispersion term, so can put a state that dispersion binds, as it does a large adsorbed molecule, far too high. The methods' agreement is therefore also counted without it."], "members": [{"member": "H", "note": "Its own record lists a doubt.", "r²SCAN+rVV10": -0.26, "HSE06-D3(BJ)": -0.44, "rev-vdW-DF2": -0.46, "RPBE": 0.04}, {"member": "none", "note": "Its own record lists a doubt.", "r²SCAN+rVV10": -0.36, "HSE06-D3(BJ)": -0.51, "rev-vdW-DF2": -0.31, "RPBE": 0.22}], "agreement": {"margin": 0.03, "all methods but RPBE": {"on_each_member's_sign": {"agree": 2, "disagree": 0}, "on_each_pair's_order": {"agree": 0, "disagree": 1}}, "all methods": {"on_each_member's_sign": {"agree": 0, "disagree": 2}, "on_each_pair's_order": {"agree": 0, "disagree": 1}}, "HSE06-D3(BJ) against r²SCAN+rVV10": {"on_each_member's_sign": {"agree": 2, "disagree": 0}, "on_each_pair's_order": {"agree": 1, "disagree": 0}, "mean_difference": -0.165, "mean_absolute_difference_as_percent_of_the_mean_size": 53.2, "mean_absolute_difference_in_changes_between_members_as_percent_of_their_mean_size": 30.0}, "rev-vdW-DF2 against r²SCAN+rVV10": {"on_each_member's_sign": {"agree": 2, "disagree": 0}, "on_each_pair's_order": {"agree": 0, "disagree": 1}, "mean_difference": -0.075, "mean_absolute_difference_as_percent_of_the_mean_size": 40.3, "mean_absolute_difference_in_changes_between_members_as_percent_of_their_mean_size": 250.0}, "RPBE against r²SCAN+rVV10": {"on_each_member's_sign": {"agree": 0, "disagree": 2}, "on_each_pair's_order": {"agree": 0, "disagree": 1}, "mean_difference": 0.44, "mean_absolute_difference_as_percent_of_the_mean_size": 141.9, "mean_absolute_difference_in_changes_between_members_as_percent_of_their_mean_size": 280.0}}}, {"quantity": "the adsorption energy, in eV", "methods_and_checks": ["Plane-wave PAW DFT on slabs in the DFT code, with no zero-point terms. A learned potential proposed the structures, r²SCAN+rVV10 converged them, and any other method is a single point on those. This sort of step missed our check against measurements. Against 3 measured activation energies of hydrides' and HCl's sticking on Si(001) and Ge(001), with zero-point terms added and the lowest of our mechanisms for each, r²SCAN+rVV10 was off by 0.33 eV on average (98% of their mean size), and too low in each. On the same structures the error was 0.26 eV (77%) in HSE06-D3(BJ), 0.21 eV (62%) in rev-vdW-DF2, 0.19 eV (57%) in RPBE. An apparent activation energy of sticking is only a rough measure of the saddle's energy from the gas. RPBE has no dispersion term, so can put a state that dispersion binds, as it does a large adsorbed molecule, far too high. The methods' agreement is therefore also counted without it."], "members": [{"member": "H", "note": "Its own record lists a doubt.", "r²SCAN+rVV10": -0.31, "HSE06-D3(BJ)": -0.46, "rev-vdW-DF2": -0.37, "RPBE": 0.1}, {"member": "none", "note": "Its own record lists a doubt.", "r²SCAN+rVV10": -0.49, "HSE06-D3(BJ)": -0.61, "rev-vdW-DF2": -0.46, "RPBE": 0.09}], "agreement": {"margin": 0.03, "all methods but RPBE": {"on_each_member's_sign": {"agree": 2, "disagree": 0}, "on_each_pair's_order": {"agree": 1, "disagree": 0}}, "all methods": {"on_each_member's_sign": {"agree": 0, "disagree": 2}, "on_each_pair's_order": {"agree": 0, "disagree": 0, "too_close_to_tell": 1}}, "HSE06-D3(BJ) against r²SCAN+rVV10": {"on_each_member's_sign": {"agree": 2, "disagree": 0}, "on_each_pair's_order": {"agree": 1, "disagree": 0}, "mean_difference": -0.135, "mean_absolute_difference_as_percent_of_the_mean_size": 33.8, "mean_absolute_difference_in_changes_between_members_as_percent_of_their_mean_size": 16.7}, "rev-vdW-DF2 against r²SCAN+rVV10": {"on_each_member's_sign": {"agree": 2, "disagree": 0}, "on_each_pair's_order": {"agree": 1, "disagree": 0}, "mean_difference": -0.015, "mean_absolute_difference_as_percent_of_the_mean_size": 11.2, "mean_absolute_difference_in_changes_between_members_as_percent_of_their_mean_size": 50.0}, "RPBE against r²SCAN+rVV10": {"on_each_member's_sign": {"agree": 0, "disagree": 2}, "on_each_pair's_order": {"agree": 0, "disagree": 0, "too_close_to_tell": 1}, "mean_difference": 0.495, "mean_absolute_difference_as_percent_of_the_mean_size": 123.8, "mean_absolute_difference_in_changes_between_members_as_percent_of_their_mean_size": 94.4}}}, {"quantity": "the reaction energy, in eV", "methods_and_checks": ["Plane-wave PAW DFT on slabs in the DFT code, with no zero-point terms. A learned potential proposed the structures, r²SCAN+rVV10 converged them, and any other method is a single point on those. This sort of step missed our check against measurements. Against 3 measured activation energies of hydrides' and HCl's sticking on Si(001) and Ge(001), with zero-point terms added and the lowest of our mechanisms for each, r²SCAN+rVV10 was off by 0.33 eV on average (98% of their mean size), and too low in each. On the same structures the error was 0.26 eV (77%) in HSE06-D3(BJ), 0.21 eV (62%) in rev-vdW-DF2, 0.19 eV (57%) in RPBE. An apparent activation energy of sticking is only a rough measure of the saddle's energy from the gas. RPBE has no dispersion term, so can put a state that dispersion binds, as it does a large adsorbed molecule, far too high. The methods' agreement is therefore also counted without it."], "members": [{"member": "H", "note": "Its own record lists a doubt.", "r²SCAN+rVV10": -2.57, "HSE06-D3(BJ)": -2.72, "rev-vdW-DF2": -2.55, "RPBE": -2.03}, {"member": "none", "note": "Its own record lists a doubt.", "r²SCAN+rVV10": -2.61, "HSE06-D3(BJ)": -2.74, "rev-vdW-DF2": -2.35, "RPBE": -1.79}], "agreement": {"margin": 0.03, "all methods but RPBE": {"on_each_member's_sign": {"agree": 2, "disagree": 0}, "on_each_pair's_order": {"agree": 0, "disagree": 1}}, "all methods": {"on_each_member's_sign": {"agree": 2, "disagree": 0}, "on_each_pair's_order": {"agree": 0, "disagree": 1}}, "HSE06-D3(BJ) against r²SCAN+rVV10": {"on_each_member's_sign": {"agree": 2, "disagree": 0}, "on_each_pair's_order": {"agree": 0, "disagree": 0, "too_close_to_tell": 1}, "mean_difference": -0.14, "mean_absolute_difference_as_percent_of_the_mean_size": 5.4, "mean_absolute_difference_in_changes_between_members_as_percent_of_their_mean_size": 50.0}, "rev-vdW-DF2 against r²SCAN+rVV10": {"on_each_member's_sign": {"agree": 2, "disagree": 0}, "on_each_pair's_order": {"agree": 0, "disagree": 1}, "mean_difference": 0.14, "mean_absolute_difference_as_percent_of_the_mean_size": 5.4, "mean_absolute_difference_in_changes_between_members_as_percent_of_their_mean_size": 600.0}, "RPBE against r²SCAN+rVV10": {"on_each_member's_sign": {"agree": 2, "disagree": 0}, "on_each_pair's_order": {"agree": 0, "disagree": 1}, "mean_difference": 0.68, "mean_absolute_difference_as_percent_of_the_mean_size": 26.3, "mean_absolute_difference_in_changes_between_members_as_percent_of_their_mean_size": 700.0}}}]}